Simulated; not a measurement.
{"formula": "Zn2SiS4", "space_group": "I-42m", "property": "piezoelectric response", "method": {"name": "r²SCAN, from the Berry phases and stresses of strained cells, the Born charges and the vibrations at Γ, at 0 K", "program": "dft", "known_error": "In our tests of r²SCAN on three crystals like wurtzite, d₃₃ was 2 to 20% from the measured one, and a soft crystal's coefficients, or those whose electrons' and atoms' parts largely cancel, can be much further off."}, "notes": ["The coefficients are the independent ones of one domain, in Voigt's notation, with x along a and y in the plane of a and b. e is for a held strain, and d for a free crystal. Both change sign in the inverted crystal.", "The remaining notes are on the crystal's structure and ground state.", "The gap in r²SCAN is typically 20 to 30% too narrow, by our tests."], "caution": "Some of these results are doubtful; see the notes after them.", "values": {"largest_longitudinal_e_C_per_m2": 0.15, "largest_longitudinal_d_pC_per_N": 2.0, "largest_shear_d_pC_per_N": 5.3, "size_of_hydrostatic_d_pC_per_N": 0.0, "largest_longitudinal_g_mV_m_per_N": 27.7, "largest_thickness_coupling_k2_percent": 0.3, "largest_shear_thickness_coupling_k2_percent": 0.7, "largest_clamped_film_e31f_C_per_m2": 0.17, "largest_harvesting_figure_GPa": 0.42, "e_C_per_m2": {"e14": 0.11, "e36": 0.17}, "d_pC_per_N": {"d14": 2.5, "d36": 5.3}, "elastic_constants_GPa": {"C11": 76.5, "C12": 27.3, "C13": 44.5, "C33": 76.1, "C44": 44.8, "C66": 32.7}}, "structure": {"cell": {"a": 5.47, "c": 9.676}, "sites": [["Zn", "4d", 0, 0.5, 0.25], ["Si", "2a", 0, 0, 0], ["S", "8i", 0.2352, 0.2352, 0.1146]], "relaxed_in": "r²SCAN", "starting_structure": "a calculated one, made by putting other elements into a structure from the Materials Project or the Crystallography Open Database and relaxing it with the learned potential PET-OMat"}, "ground_state": {"method": "r²SCAN", "program": "dft", "energy_above_hull_meV_per_atom": 5, "magnetic_order": "none"}, "notes_on_the_results": {"notes": ["The longitudinal e is largest in size along (x, y, z) = (0.58, 0.58, 0.58), at +0.15 C/m². Of that, −0.62 comes from the electrons with the atoms held, and +0.77 from the atoms' shifts.", "A plate's most nearly longitudinal thickness vibration has a coupling k² of up to 0.3%, with the plate's normal along (x, y, z) = (0.59, 0.59, 0.54). Along it, the static permittivity with the cell held is 8.0, and the stiffness against stretching is 104 GPa. A shear thickness vibration's k² is up to 0.7%, with the normal along (x, y, z) = (0.74, 0.00, 0.68). Its motion is along (x, y, z) = (0.00, 1.00, 0.00), with an e of 0.14 C/m² in size and a stiffness at zero field of 38.2 GPa. The static permittivity along that normal is 8.1.", "In a film that its substrate holds in the plane, the transverse coefficient e₃₁,f, which is the charge on its faces for a stretch in the plane, is up to 0.17 C/m² in size, with the film's normal along c. With that normal, e₃₁,f is −0.17 C/m² for a stretch along (x, y, z) = (0.71, −0.71, 0.00), against +0.17 for one across that. Of the −0.17, +0.61 comes from the electrons with the atoms held, and −0.78 from the atoms' shifts, to which the vibration at 479 cm⁻¹ (60% Si and 40% S, by kinetic energy) gives −0.45. The harvesting figure e₃₁,f²/ε is up to 0.42 GPa, with the normal along c, where the film's relative permittivity is 8.2.", "In size, the largest longitudinal d is 2.0 pC/N, along (x, y, z) = (0.58, 0.58, 0.58). The largest voltage coefficient g of a plate with electrodes on its faces, which is d over the free crystal's permittivity, both along its normal, is 27.7 mV m/N, along (x, y, z) = (0.58, 0.58, 0.57). The largest shear coefficient of any cut is 5.3 pC/N in size, with the field along c, and the shear in the plane normal to the field. The crystal isn't polar, so an equal pressure on all sides gives no polarisation.", "The electrons' and the atoms' parts largely cancel, so e and the figures that follow from it are rough."]}, "run_times": {"this_property": ["r²SCAN DFPT Γ-point phonons, permittivity and Born charges with their ground state (7 atoms, 75 k-points, further k-points of its own for the field's response): 72 s on 4 vCPUs (Intel Xeon Platinum 8259CL).", "r²SCAN single point with Berry-phase polarisation, 5 runs (7 atoms, 5×5×5 k-mesh): 7 to 11 s each on 4 vCPUs, summing to 45 s.", "Together these used 7.8 vCPU-minutes."]}}